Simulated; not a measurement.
{"formula": "Sr7Os4O19", "space_group": "C2/m", "property": "relaxed structure and formation energy", "method": {"name": "r²SCAN", "program": "dft", "known_error": "On oxides and halides in our tests, it missed measured formation enthalpies by 0.07 eV per atom and volumes by 1% on average. Its competing phases and elements may have used any of our builds. Put on one zero, their energies agreed within 0.13 meV per atom in nine of ten, but about one magnetic run in fifty ended in another state."}, "notes": ["A learned potential took the relaxation's first steps, and DFT finished it. No distortion of lower symmetry was looked for, except any that an order of spins or orbitals brings, so the crystal may be unstable against one.", "The values with spin–orbit coupling rest on a further run, with no atom moved and the spins started along c. All the others leave it out.", "The hull is built from a list of measured and predicted phases of these elements, in the same method. Most of those were relaxed by a learned potential and then loosely by DFT, which in a few left the potential's cell as it was.", "In our tests the cohesive energies of 22 transition metals missed by 0.4 eV per atom on average, and a compound carries its elements' errors in proportion.", "A label such as Sr1 counts that element's sites, in the structure's order.", "The formation energy is relative to fcc Sr (ferromagnetic in r²SCAN, unlike the real metal; the moments lower that metal by about 8 meV per Sr atom), hcp Os and O₂ molecules.", "Our list of phases has no other structure of this formula, so none was compared.", "Without a U, r²SCAN can turn an insulating oxide or halide with moments into a metal.", "The magnetic orders were compared without spin–orbit coupling, which is strong on Os, and can change which is lowest.", "r²SCAN can give a metal moments that are too large, or that the real one lacks, and can choose the wrong order."], "caution": "Some of these results are doubtful; see the notes after them.", "structure": {"cell": {"a": 13.645, "b": 5.569, "c": 10.387, "beta": 98.66}, "sites": [["Sr", "2a", 0, 0, 0], ["Sr", "4i", 0.0832, 0, 0.6674], ["Sr", "4i", 0.2934, 0, 0.9113], ["Sr", "4i", 0.3606, 0, 0.5448], ["Os", "4i", 0.1695, 0, 0.2822], ["Os", "4i", 0.4654, 0, 0.1771], ["O", "2b", 0, 0.5, 0], ["O", "4i", 0.103, 0, 0.4316], ["O", "4i", 0.1981, 0, 0.1175], ["O", "4i", 0.4535, 0, 0.3552], ["O", "8j", 0.0709, 0.2541, 0.2158], ["O", "8j", 0.1263, 0.2542, 0.8753], ["O", "8j", 0.2428, 0.2614, 0.6518]], "relaxed_in": "r²SCAN", "before_relaxation": {"source": "a calculated one from the Materials Cloud three-dimensional crystals database, as copied in the data set Massive Atomic Diversity", "space_group": "C2/m", "cell": {"a": 13.582, "b": 5.497, "c": 10.342, "beta": 98.73}, "sites": [["Sr", "2a", 0, 0, 0], ["Sr", "4i", 0.0822, 0, 0.6643], ["Sr", "4i", 0.2863, 0, 0.9103], ["Sr", "4i", 0.3569, 0, 0.5395], ["Os", "4i", 0.1668, 0, 0.2776], ["Os", "4i", 0.468, 0, 0.1746], ["O", "2b", 0, 0.5, 0], ["O", "4i", 0.1061, 0, 0.4366], ["O", "4i", 0.1989, 0, 0.11], ["O", "4i", 0.4541, 0, 0.3531], ["O", "8j", 0.0701, 0.2509, 0.2161], ["O", "8j", 0.1253, 0.253, 0.8741], ["O", "8j", 0.2434, 0.2586, 0.6571]]}}, "values": {"formation_energy_eV_per_atom": -2.215, "energy_above_hull_meV_per_atom": 0, "cohesive_energy_eV_per_atom": 5.52, "band_gap_eV": 0.0, "states_at_fermi_level_per_eV_per_atom": 0.28, "unenhanced_sommerfeld_coefficient_mJ_per_K2_per_mol_of_atoms": 0.65, "density_g_per_cm3": 7.14, "volume_Å3_per_atom": 13.0, "magnetic_order": "antiferromagnetic", "kind_of_order_is_decided_in_this_method": true, "net_moment_μB_per_formula_unit": 0.0, "formation_energy_with_spin_orbit_eV_per_atom": -2.219, "band_gap_with_spin_orbit_eV": 0.0, "states_at_fermi_level_with_spin_orbit_per_eV_per_atom": 0.32, "dimensions_of_bonding": 3, "is_polar": false, "nearest_neighbours_Å": {"Os–O": 1.81, "Sr–O": 2.5}, "neighbours": {"Sr1": "12 O at 2.70 to 2.79 Å [SrO₁₂ cuboctahedron]", "Sr2 and Sr4": "10 O at 2.50 to 2.94 Å", "Sr3": "12 O at 2.66 to 3.05 Å [SrO₁₂ anticuboctahedron]", "Os1 and Os2": "6 O at 1.81 to 2.00 Å [OsO₆ octahedron, uneven bonds, angles 84 to 98°]", "O1 and O5": "2 Os at 1.97 to 2.00 Å (171 to 180° apart) and 4 Sr at 2.70 to 2.94 Å", "O2, O3, O4 and O6": "1 Os at 1.81 to 1.91 Å and 4 Sr at 2.50 to 2.83 Å", "O7": "1 Os at 1.85 Å and 4 Sr (3 at 2.54 to 2.66 and 1 at 3.05 Å)"}, "shortest_distances_of_other_pairs_Å": {"Sr–Os": 3.34, "Sr–Sr": 3.53, "Os–Os": 3.93}, "lowest_mixture_of_other_formulas": [{"formula": "Sr2OsO5", "space_group": "C2/m", "share_of_atoms": 0.533, "formation_energy_eV_per_atom": -2.281, "structure_is_from": "our own calculations"}, {"formula": "Sr3Os2O9", "space_group": "R-3m", "share_of_atoms": 0.467, "formation_energy_eV_per_atom": -2.127, "structure_is_from": "our own calculations"}], "energy_above_that_mixture_meV_per_atom": -6}, "notes_on_the_results": {"notes": ["The states at the Fermi level are averaged over about 0.1 eV. Its bands overlap so little that this average may be what gives it most of them, so they and the Sommerfeld coefficient are only rough.", "Through its 10 to 12 O, each Sr shares faces with 5 to 8 Sr and 3 to 6 Os, edges with 0 to 4 Sr and 0 to 1 Os, and corners with 6 to 9 Sr and 0 to 3 Os. Through its 6 O, Os1 shares faces with 6 Sr, an edge with 1 Sr, and corners with 4 Sr and 2 Os (Os–O–Os 171°). Through its 6 O, Os2 shares faces with 7 Sr, and corners with 3 Sr and 3 Os (Os–O–Os 171 to 180°).", "The relaxed crystal is itself among the listed phases, one from OQMD.", "Against the structure on which the magnetic orders were first compared, the lowest one's relaxation shifts atoms by up to 0.05 Å.", "Any gap is under 0.05 eV, as the valence and conduction bands touch or nearly do.", "With spin–orbit coupling it has no gap, as the valence and conduction bands touch. Without it there is none, as they touch."]}, "run_times": {"relaxation_and_ground_state": ["The learned potential PET-MAD, first guess at the structure, which DFT may not use (30 atoms): 15 s on 4 vCPUs (AMD EPYC).", "r²SCAN single point, 35 runs: from 11 s (30 atoms, 72 k-points, light settings) to 1.9 min (60 atoms, 120 k-points, spin-polarised) on 16 vCPUs (AMD EPYC), summing to 22 min.", "r²SCAN relaxation, 8 runs: from 38 s (30 atoms, 98 k-points, 7 steps) to 4.9 min (30 atoms, 98 k-points, spin-polarised, 10 steps) on 16 vCPUs, summing to 19 min.", "r²SCAN single point with band energies, 3 runs (60 atoms, 120 k-points, spin-polarised): from 2.0 min (bands at 8 k-points) to 4.0 min (bands at 117 k-points) on 16 vCPUs (AMD EPYC), summing to 8.8 min.", "r²SCAN single point with density of states (60 atoms, 30 k-points, 240-point k-mesh for the density of states, spin-polarised): 6.3 min on 16 vCPUs (AMD EPYC).", "r²SCAN+SOC single point with density of states (60 atoms, 30 k-points, 240-point k-mesh for the density of states): 67 min on 16 vCPUs (AMD EPYC).", "r²SCAN+SOC single point with band energies (60 atoms, 30 k-points, bands at 15 k-points): 26 min on 16 vCPUs (AMD EPYC).", "Together these used 40 vCPU-hours."]}}